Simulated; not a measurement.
{"formula": "HgSe", "space_group": "Fm-3m", "property": "surface energy and work function", "of": {"face": "(2 1 0)", "termination": "half a plane of HgSe, with HgSe at 1.28 Å beneath it as cut"}, "method": {"name": "r²SCAN on a slab", "program": "dft", "known_error": "In our r²SCAN tests, work functions were 0.2 eV too low on average and up to 0.7 (37 faces of 16 crystals), and five elements' mean surface energies within 21% of measurement; compounds' are untested."}, "notes": ["The surface stress is rough: in our test on one face of a metal, it went from 0.8 to 1.9 N/m with the mesh and the thickness.", "The cut leaves half of one plane on each side, and a face that ends in a whole plane can have very different values.", "The cut breaks 16.3 Hg–Se (2.87 Å) bonds per nm², for the two new faces together.", "The slab is bare and stoichiometric. A learned potential (PET-OMat) chose its cut and starting positions, from which r²SCAN relaxed it, with its middle held. A reconstruction may have been missed, and no other thickness was tried.", "The values leave out spin–orbit coupling.", "The remaining notes are on the crystal's structure and ground state.", "A real form can lie above another if it is made at high pressure or temperature. DFT can also misrank two forms, as r²SCAN puts rutile above anatase, and hcp Co above bcc."], "caution": "Some of these results are doubtful; see the notes after them.", "values": {"surface_energy_J_per_m2": 0.33, "work_function_eV": 5.11, "tensile_surface_stress_averaged_over_directions_N_per_m": 0.5, "outer_atoms_move_out_from_slab_middle_A": {"Hg": -0.12, "Se": 0.04}}, "structure": {"cell": {"a": 5.738}, "sites": [["Hg", "4a", 0, 0, 0], ["Se", "4b", 0.5, 0.5, 0.5]], "relaxed_in": "r²SCAN", "starting_structure": "a calculated one from the Materials Project", "slab": {"atoms": 48, "thickness_A": 15.4, "surface_cell": {"a": 5.74, "b": 12.83, "gamma": 90.0}}}, "ground_state": {"method": "r²SCAN", "program": "dft", "energy_above_hull_meV_per_atom": 144, "magnetic_order": "none"}, "notes_on_the_results": {"notes": ["The atoms of so soft a crystal can stay where the learned potential left them, with forces under the limit, so the outer atoms' moves are unsure.", "Another cut of this face gives 0.31 J/m².", "The remaining notes are on the crystal's structure and ground state.", "The crystal lies 144 meV per atom above another structure of this formula, one from the Materials Project in space group P3_221.", "Another structure of this formula, a measured one (COD 9000047) in space group F-43m, lies 139 meV per atom below the crystal."]}, "run_times": {"this_property": ["The learned potential PET-OMat, first guess at the structure, which DFT may not use (2 atoms): 10 s on 4 vCPUs (Intel Xeon).", "The learned potential PET-OMat, screening and relaxations of candidate slabs, 4 runs (at most 112 atoms): from 33 s to 79 s (both of those: 1 face) on 16 vCPUs, summing to 3.9 min.", "r²SCAN relaxation in a fixed cell, 5 runs (cell with vacuum): from 12 s (10 atoms, 81 k-points, 5 steps) to 90 s (48 atoms, 21 k-points, 6 steps) on 16 vCPUs (AMD EPYC), summing to 4.0 min.", "r²SCAN single point, 4 runs: from 32 s (2 atoms, 4,508 k-points) to 76 s (4 atoms, 2,240 k-points) on 4 vCPUs (AMD EPYC), summing to 3.1 min.", "r²SCAN single point, 6 runs: from 19 s (16 atoms, 140 k-points, cell with vacuum) to 84 s (48 atoms, 50 k-points, cell with vacuum) on 16 vCPUs (AMD EPYC), summing to 4.6 min.", "Together these used 3.6 vCPU-hours.", "These runs were for 5 cuts of its faces together."]}}